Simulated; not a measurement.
{"formula": "VN", "space_group": "Fm-3m", "property": "relaxed structure and ground state", "method": {"name": "r²SCAN+D3", "program": "dft", "in_general": "The crystal is relaxed with density functional theory in a plane-wave PAW code, using r²SCAN+D3, with spin. That is r²SCAN, a meta-GGA functional, with the D3(BJ) correction for dispersion forces. DFT starts from a learned potential's guess (PET-MAD or PET-OMat) where that lies near the starting structure, and from the starting structure too where the guess goes far. A few collinear magnetic orders are tried wherever a moment survives, and the relaxation keeps the starting symmetry unless such an order lowers it. All this is at 0 K, for perfectly ordered crystals, without zero-point energy, spin–orbit coupling or a Hubbard U. D3 adds an attraction between pairs of atoms, whose strength goes by their elements and their numbers of neighbours. It is used with Becke–Johnson damping and without its three-body term. D4 has one, but its pair terms differ too, since they depend on charges and have other fitted numbers. In the binding between layers, chains or molecules, that difference outweighed the triples in about half of 38 crystals that we compared. For some elements the pairs' strength can change abruptly with the number of neighbours, which put steps of up to 75 meV per atom in the energies of their measured crystals as we scaled the cells. Such steps turned up with Cr, Mn, Fe, Co, Ni, Ge, Mo, Tc, Ru, Pd, In, Sn, W, Re, Tl and Pb, though seldom with some of them.", "caveats": ["In our tests, without D3, r²SCAN made most magnetic metals' net moments too large, a few by over half. A weak moment can be several times too large, and even a large one may not be real."]}, "notes": ["In our tests, without D3, r²SCAN made most magnetic metals' net moments too large, a few by over half. A weak moment can be several times too large, and even a large one may not be real."], "values": {"volume_Å3_per_atom": 8.79, "density_g_per_cm3": 6.13, "formation_energy_eV_per_atom": -1.272, "band_gap_eV": 0.0, "magnetic_order": "antiferromagnetic", "net_spin_moment_μB_per_formula_unit": 0.0, "largest_atomic_spin_moment_μB": 1.02}, "structure": {"cell": {"a": 4.128}, "sites": [["V", "4a", 0, 0, 0], ["N", "4b", 0.5, 0.5, 0.5]], "relaxed_in": "r²SCAN+D3", "starting_structure": "a measured one from the Crystallography Open Database", "before_relaxation": {"space_group": "Fm-3m", "cell": {"a": 4.133}, "sites": [["V", "4a", 0, 0, 0], ["N", "4b", 0.5, 0.5, 0.5]]}}, "measured": ["Measured at an unlisted temperature: a = 4.133 Å (Sharygin et al., Minerals, 2020; COD 1557477). The relaxed volume is 0.4% smaller."], "notes_on_the_results": {"notes": ["Relaxed VN: space group Fm-3m, 2 atoms in the primitive cell, 8.79 Å³ per atom, 6.13 g/cm³", "Neighbours: V has 6 N at 2.06 Å and 12 V at 2.92 Å [VN₆ octahedron]. N has 6 V at 2.06 Å.", "Formation energy: −1.272 eV per atom, from bcc V (space group Im-3m) and N₂ molecules.", "Magnetism: antiferromagnetic, with no net moment. Spins are opposed in 2/3 of the V–V pairs at 2.92 Å and in none at 4.13 Å. The spins form alternating (100) layers, 2.1 Å apart. The pairs that N bridges at over 140° are V–N–V at 4.13 Å (180°), all parallel. The moments within atomic spheres, whose radii are about 0.4 of each atom's shortest bond and so grow with it, are V ±1.02 μB.", "This is the lowest state found from seven collinear starts. On the structure relaxed from parallel spins, rougher runs with fewer k-points give the states these energies in meV per V, by the share of V–V pairs that are opposed: this order (2/3 at 2.89 Å and none at 4.09 Å), −103; half at 2.89 Å and all at 4.09 Å, −102; 7/12 at 2.89 Å and half at 4.09 Å, −98; 2/3 at 2.89 Å and 1/3 at 4.09 Å, −90; parallel (0.3 μB on V), 0. With each relaxed and with the full k-points, this state lies 127 meV per V below parallel spins. The list leaves out the state without moments, which lies at −1.9.", "This order strains the crystal by up to 1.9%, which is averaged out in the structure above. Before that averaging, V has 6 N (4 at 2.04 and 2 at 2.10 Å).", "Band gap (r²SCAN+D3): none, so it is a metal. The density of states at the Fermi level, averaged over about 0.1 eV, is 0.79 per eV per atom."]}, "run_times": {"this_calculation": ["r²SCAN+D3 single point, 11 runs: from 2 s (2 atoms, 15×15×15 k-mesh, light settings) to 16 s (2 atoms, 15×15×15 k-mesh, spin-polarised, light settings) on 4 vCPUs (Intel Xeon), summing to 97 s.", "r²SCAN+D3 single point, 3 runs (8 atoms, spin-polarised): from 20 s (1,024 k-points, light settings) to 93 s (3,456 k-points) on 16 vCPUs (Intel Xeon), summing to 2.4 min.", "r²SCAN+D3 relaxation, 5 runs (spin-polarised): from 12 s (2 atoms, 17×17×17 k-mesh, 4 steps) to 49 s (2 atoms, 23×23×23 k-mesh, 4 steps) on 4 vCPUs (Intel Xeon), summing to 2.3 min.", "r²SCAN+D3 relaxation, 6 runs (spin-polarised): from 11 s (8 atoms, 600 k-points, 6 steps) to 5.9 min (8 atoms, 3,456 k-points, 7 steps) on 16 vCPUs (Intel Xeon), summing to 12 min.", "r²SCAN+D3 relaxation, with its SCF unconverged (2 atoms, 23×23×23 k-mesh, spin-polarised): 33 s on 4 vCPUs (Intel Xeon).", "r²SCAN+D3 single point with band energies (4 atoms, 6,912 k-points, bands at 499 k-points, spin-polarised): 8 s on 16 vCPUs (Intel Xeon).", "s-dftd3, D3 dispersion energies at several volumes (2 atoms): 1 s on 4 vCPUs (AMD EPYC).", "Together these used 4.3 vCPU-hours."]}}